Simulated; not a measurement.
{"formula": "CeYO2Br2", "space_group": "P4mm", "property": "refractive index and optical absorption", "method": {"name": "r²SCAN+rVV10 by independent particles, moved to HSE06's gap, without excitons, local fields, phonons or spin–orbit coupling", "program": "dft", "known_error": "We have no test on magnets, and in our tests on 54 other crystals with direct gaps over 1.2 eV, it missed the refractive index measured below the gap by 3% on average."}, "notes": ["Spin–orbit coupling, which is left out, splits a partly filled f shell, and may change the gap and this spectrum markedly.", "The onsets share the error of HSE06's gap. We have no test on such magnets, and in our tests on 44 magnetic insulators of 3d metals HSE06 missed the measured gap by 0.7 eV on average.", "The remaining notes are on the crystal's structure and ground state.", "r²SCAN leaves the 4f electron of trivalent Ce at the Fermi level, which can make an insulator a metal. A partly filled 4f shell has several states in r²SCAN, and a calculation can end in one that is up to 0.1 eV per atom above the lowest.", "Beside the open 4f shell of trivalent Ce, Eu or Yb, the gap in r²SCAN+rVV10 usually opens at the 4f levels, and was 4 to 8 times too narrow in our tests on five oxides.", "r²SCAN+rVV10 can choose the wrong magnetic order, or give one to a crystal that really has none."], "caution": "Some of these results are doubtful; see the notes after them.", "structure": {"cell": {"a": 3.949, "c": 7.898}, "sites": [["Ce", "1a", 0, 0, 0], ["Y", "1b", 0.5, 0.5, 0.2943], ["O", "2c", 0.5, 0, 0.1585], ["Br", "1a", 0, 0, 0.4973], ["Br", "1b", 0.5, 0.5, 0.8031]], "relaxed_in": "r²SCAN+rVV10", "starting_structure": "a calculated one from the Open Quantum Materials Database"}, "values": {"refractive_index_at_long_wavelengths": 1.91, "electronic_permittivity": 3.64, "refractive_index_at_589_nm": 1.93, "refractive_index_at_589_nm_by_polarisation": {"across c": 1.95, "along c": 1.89}, "birefringence_at_long_wavelengths": 0.067, "birefringence_at_589_nm": 0.071, "abbe_number": 52, "onset_of_direct_absorption_at_1_per_μm_eV": 4.45, "onset_above_band_gap_eV": 0.94, "onset_of_direct_absorption_at_10_per_μm_eV": 7.26, "direct_absorption_at_589_nm_per_μm": 0, "efficiency_of_an_ideal_solar_cell_0.5_μm_thick_by_direct_absorption_percent": 0.2}, "ground_state": {"method": "r²SCAN+rVV10", "program": "dft", "energy_above_hull_meV_per_atom": 20, "magnetic_order": "antiferromagnetic", "kind_of_order_is_decided_in_this_method": false}, "notes_on_the_results": {"notes": ["Every transition is moved up by 2.78 eV, which makes the least direct gap 3.51 eV, as in HSE06. That is also its band gap.", "The transition across r²SCAN+rVV10's least direct gap is forbidden or nearly so: its Kane energy 2|p|²/m is under 0.01 eV. No transition at that point up to 3.0 eV higher has a mean Kane energy of 1 eV.", "Direct absorption that is under 1 per μm, but can still matter in a thick piece, begins at the least direct gap of 3.51 eV.", "Some polarisation reaches 1 per μm at 4.42 eV, but from 4.81 to 5.06 eV none does, and only at 5.26 eV do they all. By axis, it is first reached at 4.43 eV across c and 5.26 eV along c. In between, the strongest absorption falls back to 0.66 per μm, at 4.93 eV.", "Up to 11 eV, the mean ε₂, smoothed by 0.1 eV, has a peak of 5.8 at 9.1 eV.", "The shift exceeds the gap that it corrects, so the strength of the absorption near the edge is uncertain. Where that absorption is strong, the index is uncertain too, even at long wavelengths. In a magnet one shift for all transitions is crude, and those within an ion's own shell, which colour many such crystals, are missing. Its magnetic order, with its orbitals, has less symmetry than the given structure, and so adds to any difference between polarisations. Domains, or warmth, would average that part out. Local fields would lower the index and the absorption most for light polarised perpendicular to its layers. In our tests on four layered semiconductors, that index less the one within the layers was 0.2 to 0.6 too high, so a large birefringence may be half the real one, and a small one many times too small or of the wrong sign. r²SCAN+rVV10 misplaces the f levels of Ce, so the transitions from or to them are unreliable.", "The order of its spins splits polarisations that the given structure makes alike, so the spread of the onsets is unsure, and the birefringence may owe something to that order.", "A weaker band lies below the main absorption, and the onset at 1 per μm may be either's.", "The remaining notes are on the crystal's structure and ground state.", "The magnetic order is undecided, since the lowest states are too close to rank with confidence.", "The gap depends on the order: in r²SCAN+rVV10 and on the same k-points, another state, with a net moment of 1.0 μB per formula unit, has a gap that is 0.23 eV narrower."]}, "run_times": {"this_property": ["HSE06 single point with band energies (12 atoms, 32 k-points, bands at 1 k-point, spin-polarised): 4.1 min on 16 vCPUs (Intel Xeon).", "r²SCAN+rVV10 single point with independent-particle optics, 2 runs (12 atoms, 147 k-points, spin-polarised): 55 s (1 k-point for the optics, 52 empty bands) and 3.5 min (82 empty bands, k·p interpolation between the k-points) on 16 vCPUs.", "Together these used 2.3 vCPU-hours."]}}